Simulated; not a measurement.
{"formula": "Sr2HfO4", "space_group": "I4/mmm", "property": "point defect", "of": {"defect": "interstitial H"}, "method": {"name": "HSE06 supercell at one k-point, with the atoms held where r²SCAN left them after a search in PBEsol, and corrected for its size", "program": "VASP 6.6.1, with our DFT code for the band gap and the permittivities, and pydefect 0.10.1 for the correction", "known_error": "Hydrogen's levels were 0.09 eV from measured ones on average in eight semiconductors, though in wide gaps it came out deep where a shallow state is also seen."}, "notes": ["Charges from +1 to −1 were calculated, in a supercell of 63 atoms whose images lie 10.8 Å apart. There, at one mean-value k-point, away from Γ, VASP relaxed twelve defect structures with PBEsol, and then, with r²SCAN, the best at each charge that the defect held. A relaxation stops, often at its first step in the second functional, once it is predicted to gain under 4 meV more in the first or 8 meV in the second, and that gain is counted. One that runs out of steps may have up to 50 meV left. The size correction (after Kumagai and Oba) uses a static permittivity of 16 to 92 by axis.", "VASP then ran HSE06 on four of the defect's structures and on the perfect cell, with the atoms held. Those are the states that were stable in r²SCAN or might become so, and the hybrid hasn't tested any other charge. The valence-band top is the perfect cell's highest level, moved by r²SCAN's step from its k-point to the true top, and the gap of 5.3 eV is HSE06's by our DFT code. These values leave out spin–orbit coupling, which hardly changes the ground state's gap.", "Only its likeliest places were calculated, so a lower one may have been missed. Only the nearest neighbours are listed, so longer bonds may be left out.", "The remaining notes are on the crystal's structure and ground state.", "The gap in r²SCAN is typically 20 to 30% too narrow, by our tests."], "caution": "Some of these results are doubtful; see the notes after them.", "values": {"host_band_gap_eV": 5.27, "stable_charges": [1, -1], "transition_levels": [{"charges": "+1/-1", "above_valence_band_eV": 3.27, "below_conduction_band_eV": 1.99}]}, "structure": {"cell": {"a": 4.09, "c": 12.745}, "sites": [["Sr", "4e", 0, 0, 0.3526], ["Hf", "2a", 0, 0, 0], ["O", "4c", 0, 0.5, 0], ["O", "4e", 0, 0, 0.1643]], "relaxed_in": "r²SCAN", "starting_structure": "a calculated one from the Materials Project"}, "ground_state": {"method": "r²SCAN", "program": "our DFT code", "energy_above_hull_meV_per_atom": 25, "magnetic_order": "none"}, "notes_on_the_results": {"notes": ["The perfect crystal gains by a distortion that a defect or a carrier set off in another calculation, so it is probably unstable at 0 K, and these numbers are for the undistorted form.", "As the Fermi level rises through the gap, the defect's charge goes from +1 to −1. (+1/−1) lies 3.27 eV above the valence-band top and 1.99 eV below the conduction-band bottom. It takes more than one electron at once (negative U), and there the charge 0 lies 1.38 eV higher.", "Counting from the valence-band top, the study from r²SCAN's energies, in the same gap, has (+1/−1) at 3.18 eV.", "At a charge of +1, it has 1 O at 0.98 Å. At a charge of −1, it has 4 Sr at 2.38 to 2.43 Å and 5 O at 2.76 to 2.84 Å.", "HSE06 often makes so wide a gap too narrow, by a few tenths of an eV or, in the widest, by over 2 eV, so levels may lie further from one edge or both than is given, and one just inside the true gap may be missed.", "The remaining notes are on the crystal's structure and ground state.", "Another structure of this formula, one from the Materials Project in space group P4_2/ncm, lies 13 meV per atom below the crystal."]}, "run_times": {"this_property": ["Our DFT code, r²SCAN single point (7 atoms, 100 k-points): 8 s on 4 vCPUs (AMD EPYC).", "Our DFT code, HSE06 single point with band energies (7 atoms, 75 k-points, bands at 3 k-points): 24 s on 16 vCPUs (AMD EPYC).", "Our DFT code, r²SCAN single point with band energies (7 atoms, 243 k-points, bands at 4 k-points): 8 s on 4 vCPUs (AMD EPYC).", "Our DFT code, r²SCAN DFPT Γ-point phonons, permittivity and Born charges with their ground state (7 atoms, 100 k-points, further k-points of its own for the field's response): 38 s on 4 vCPUs (AMD EPYC).", "pydefect, finite-size charge corrections, 20 runs: 2 to 4 s each on 4 vCPUs (AMD EPYC), summing to 54 s.", "Its runs, timed or not, include those on the perfect crystal, and the semilocal search for the defect's structures."]}}